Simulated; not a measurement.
{"property": "capture of carriers at a defect's level", "host": "wurtzite GaN", "formula": "GaN", "space_group": "P6_3mc", "defect": "Sc on a site of Ga next to an interstitial N", "symbol": "Sc_Ga–N_i", "level": "(+2/+1)", "series": ["Capture at the levels of Sc_Ga–N_i in wurtzite GaN", "Capture at the (+2/+1) level of Sc_Ga in wurtzite GaN, alone and with a neighbouring defect", "Capture at the (+2/+1) level of N_i in wurtzite GaN, alone and with a neighbouring defect"], "method": "Every value is calculated by DFT, and not measured, in our plane-wave PAW DFT code. Each is under its method's name: the screened hybrid HSE06; DD-r²SCAN, which is r²SCAN with a share of 1/ε∞ = 0.184 of unscreened exact exchange; the middle-range hybrid HISS; or plain r²SCAN, whose gap is too narrow. The cell has 156 sites, on r²SCAN's lattice, with one mean-value k-point and smooth cutoffs centred on 480 eV (HSE06 and HISS) and 510 eV (DD-r²SCAN and r²SCAN). Each charge's start came from a search of many sites, shapes and spins in r²SCAN and HSE06, on an earlier build. HSE06 relaxed those starts. To find two states that a downhill path joins, one charge's structure is then given the other charge and relaxed. Each method relaxed both states at those spins, and followed each along the line through the minima, with closed shells kept unpolarised. Lower electronic states were searched for at both minima's structures, and not at the other points. The points take a looser SCF tolerance than the default, which moved a test's energy by under 0.2 meV. Where the carrier leaves its orbital on the defect, the difference of the two curves is extended as a straight line. Levels have Kumagai and Oba's correction (Phys. Rev. B 89, 195205), and count from that method's own band edges. The ions beyond the cell are added, as a second vibration that a point charge displaces, to the relaxation energies, Huang–Rhys factors, light, barriers and cross-sections. Cross-sections follow Alkauskas, Yan and Van de Walle (Phys. Rev. B 90, 075202), on each method's anharmonic curves. All take HSE06's electron–phonon coupling with the bands within 26 meV of the edge, uncorrected for the cell's charge, and a point charge's Sommerfeld factor at HSE06's harmonic mean mass. That analysis is by our own code. There is no spin–orbit coupling, dispersion term, vibrational entropy or narrowing of the gap by vibrations.", "lab_check": {"result": "This kind missed most of the marks that were set before it was compared with measurements. Only its levels passed. The figures are HSE06's, mostly for Si, Ge and GaN, and no gate oxide or silicon nitride was checked.", "levels": "Passed in HSE06 and DD-r²SCAN, and missed in the other two. 55 of 57 were found, and missed by 0.13 eV on average (10% of the gap), and by up to 0.67. DD-r²SCAN's missed by 0.13, HISS's by 0.18 and r²SCAN's by 0.28. Differences within a host missed by 0.14 eV, which is 90% of their mean size, though those over 0.2 eV had the right sign in 93% of pairs. The only three in oxides (Ga₂O₃ and ZnO) were all about 0.4 eV too shallow (34 to 71% of their depth). HSE06's gaps of GaN and AlN are 8% too narrow, and the other hybrids' 5 to 16% too wide. Oxides' gaps may be further off.", "relaxation_energies": "Missed. 20 were too large by 0.17 eV on average (53% of the measured mean), as an offset and not a factor, and the other hybrids' were larger still. In GaN about 0.07 eV of that comes from how the measured ones are defined. Changes within a host were good to 28%, and those over 0.1 eV had the right sign in 96% of pairs. Ten phonon energies were 37% too low, largely as they leave out the ions beyond the cell.", "light": "Missed. All 16 energies were too low, by 0.45 eV on average (17%; DD-r²SCAN's missed by 12% and HISS's by 11%) and by up to 1.3 in ZnO, though changes over 0.2 eV within a host all had the right sign. Ten widths in GaN were within 11% on average, but their order was unreliable.", "cross_sections": "Missed badly. 30 of 44 got a value. The 16 that release under three times their relaxation energy were off by a median factor of 10, and by up to 10⁵. The other 14 were off by a median factor of about 6,000, and by up to 10¹⁰ or more, nearly all too low, as were all 7 at attractive centres.", "barriers": "Missed. The cross-sections' own had a value for only 11, which missed by 0.02 eV on average, or as much as their size. Of the 16 classical barriers on the curves, 8 were under 0.1 eV, and the rest were 0.12 to 2.3 eV. So a high barrier or a small cross-section here doesn't show that the real capture is slow."}, "known_error": "A random sample, of 69 levels of 25 defects, was repeated in HSE06 in a cell about twice as large, at one k-point. In gaps over 2 eV the levels moved by 0.3% of the gap on average, the relaxation energies by 1.5% of their mean and the barriers by 5% of theirs. In narrower gaps those were 1.3%, 7% and 27%, the last mostly in a few cases. Cross-sections typically moved under twofold, but at worst by over 10⁵ (in Ge). By the later, fuller set of those repeats, about one in nine distances between the minima, and one in seven Huang–Rhys factors, moved by 10% or more. Searching 26 crossings in all coordinates changed their barriers by about 20% of their mean, and lowered 5 by over 0.1 eV. In a small cell, VASP's HSE06 repeated 172 sums of the two relaxation energies to 0.3% of their mean in the wider gaps, and to 0.5% in the narrower. In one more it ended in another electronic state, and was 55% higher. A barrier that rests on an extended curve is rough. Searching 61 defects again, with three times the random moves, found a lower state at 7 of their 183 stable charges (4%).", "definitions": "Q is the mass-weighted distance along the straight line from the higher charge's minimum (x = 0) to the lower's (x = 1). A charge's relaxation energy is its energy at the other's structure above its own minimum. Its phonon energy is from the cell's curvature along Q about that minimum, and its Huang–Rhys factor counts the phonons in its relaxation. A barrier on the curves is the least classical energy at which the two states meet, with the carrier at its band's edge. Tunnelling or a crossing off the line can make a real activation energy far lower, and a repulsive centre's field adds to it. Marcus's is (released − λ)²/4λ, for the mean relaxation energy λ, where the two are within twofold. A capture is inverted if it releases more than the final charge's relaxation energy. Light's energies are vertical ones, between the level and that band's edge. They're given where they lie in the gap and both charges keep the carrier on the defect, and don't show that it glows. A width is at half height, for a Gaussian. It takes one vibration along the line for all those in the cell, and so is narrower than they would give wherever soft and stiff ones both take part. A cross-section is for direct capture by many phonons alone, into one final structure, and is the coefficient over √(3kT/m), with the density-of-states mass. It leaves out capture through excited or hydrogen-like states, other vibrations, Auger capture and light, so a real one can be far larger. The carrier is taken to be in its band, though many oxides trap holes by themselves. A host's atom between the sites, with an empty site beside it, has sometimes just swung aside by about 1 Å, with its bonds whole. A small v is a vacancy.", "notes_with_values_in_HSE06_unless_they_name_another_method": ["Some of these results are doubtful; see the notes after them."], "band_gap_eV": {"HSE06": 3.21, "DD-r²SCAN": 3.69, "HISS": 4.06, "r²SCAN": 2.36}, "level_above_valence_band_eV": {"HSE06": 0.52, "DD-r²SCAN": 0.61, "HISS": 0.75, "r²SCAN": -0.03}, "distance_between_the_minima_u½Å": {"HSE06": 3.4, "DD-r²SCAN": 3.39, "HISS": 3.45, "r²SCAN": 3.32}, "longest_move_of_an_atom_Å": {"HSE06": 0.51, "DD-r²SCAN": 0.51, "HISS": 0.53, "r²SCAN": 0.49}, "part_of_each_relaxation_energy_from_ions_beyond_the_cell_eV": 0.14, "states": [{"charge": 2, "net_spin_μB": 1, "structure_in_HSE06": "One Sc lies 0.66 Å from a 4-fold site of Ga, with 6 N at 2.01 to 2.40 Å. One N lies 0.67 Å from a 4-fold site of N, with 1 N at 1.17 Å, 1 Ga at 2.04 Å and 1 Sc at 2.36 Å. Those two atoms are 2.36 Å apart. Of the host's other atoms, these have drawn apart: Ga–N from 1.95 to 2.95 Å and Ga–N from 1.95 to 2.56 Å.", "relaxation_is_a_rough_one_from_an_extended_curve_in": "DD-r²SCAN and r²SCAN", "relaxation_energy_eV": {"HSE06": 1.05, "DD-r²SCAN": 1.09, "HISS": 1.24, "r²SCAN": 0.74}, "phonon_energy_meV": {"HSE06": 41, "DD-r²SCAN": 42, "HISS": 44, "r²SCAN": 38}, "Huang_Rhys_factor": {"HSE06": 24.0, "DD-r²SCAN": 24.0, "HISS": 26.0, "r²SCAN": 17.0}}, {"charge": 1, "net_spin_μB": 2, "structure_in_HSE06": "One Sc lies 0.47 Å from a 4-fold site of Ga, with 6 N at 2.03 to 2.63 Å. One N lies 0.70 Å from a 4-fold site of N, with 1 N at 1.25 Å, 1 Ga at 1.93 Å and 1 Sc at 2.12 Å. Those two atoms are 2.12 Å apart. Of the host's other atoms, these have drawn apart: Ga–N from 1.95 to 2.82 Å.", "relaxation_energy_eV": {"HSE06": 1.6, "DD-r²SCAN": 1.64, "HISS": 1.76, "r²SCAN": 1.45}, "phonon_energy_meV": {"HSE06": 60, "DD-r²SCAN": 61, "HISS": 64, "r²SCAN": 57}, "Huang_Rhys_factor": {"HSE06": 26.0, "DD-r²SCAN": 26.0, "HISS": 27.0, "r²SCAN": 25.0}}], "electron_capture": {"reaction": "Sc_Ga–N_i(+2) + e⁻ → Sc_Ga–N_i(+1)", "centre": "attractive", "energy_released_eV": {"HSE06": 2.7, "DD-r²SCAN": 3.08, "HISS": 3.31, "r²SCAN": 2.4}, "barrier_on_the_curves_eV": {"HSE06": "not found, as the level stops moving", "DD-r²SCAN": "not found, as the level stops moving", "HISS": "not found, as the level stops moving", "r²SCAN": "not found, as the level stops moving"}, "Marcus's_barrier_eV": {"HSE06": 0.35, "DD-r²SCAN": 0.54, "HISS": 0.55, "r²SCAN": 0.39}, "emitted_light_eV": {"HSE06": 1.09, "DD-r²SCAN": 1.44, "HISS": 1.55, "r²SCAN": 0.94}, "no_cross_section": "The curves give none."}, "hole_capture": {"reaction": "Sc_Ga–N_i(+1) + h⁺ → Sc_Ga–N_i(+2)", "centre": "repulsive", "energy_released_eV": {"HSE06": 0.52, "DD-r²SCAN": 0.61, "HISS": 0.75, "r²SCAN": -0.03}, "barrier_rests_on_an_extended_curve_in": "HSE06, DD-r²SCAN and HISS", "barrier_on_the_curves_eV": {"DD-r²SCAN": 0.09}, "Marcus's_barrier_eV": {"HSE06": 0.12, "DD-r²SCAN": 0.1, "HISS": 0.09, "r²SCAN": 0.29}, "absorbed_light_that_frees_the_carrier_eV": {"HSE06": 2.12, "DD-r²SCAN": 2.25, "HISS": 2.51, "r²SCAN": 1.42}, "doubts_on_the_cross_section": "In HSE06, DD-r²SCAN and HISS the curves cross close to the minimum at which the coupling was taken, where a coupling that is linear in the move vanishes, so the cross-section may be off tenfold or more, mostly by being too small. The coupling was taken at a minimum beyond the stretch over which the curves follow one orbital, so it may be another orbital's. The coupling is that of one of several orbitals of nearly the same energy, so the carrier's own may differ.", "direct_multiphonon_cross_section_at_300_K_cm²": {"HSE06": 7.6e-18, "DD-r²SCAN": 1.9e-17, "HISS": 1.5e-17, "r²SCAN": 8.4e-21}, "its_range_among_the_hybrids_in_decades": 0.4, "in_HSE06": {"coupling_eV_per_u½Å": 0.29, "coupling_taken_at": "Sc_Ga–N_i(+1)", "Sommerfeld_factor_at_300_K": 0.0056, "coefficient_at_300_K_cm³_per_s": 7.7e-11, "cross_section_cm²": {"150 K": 4.7e-19, "450 K": 3.8e-17}, "its_activation_energy_near_300_K_eV": 0.11}}, "agreement_between_methods": {"the_level_lies": {"in the gap's lower half": "HSE06, DD-r²SCAN and HISS", "outside the gap": "r²SCAN"}, "the_electron's_capture_is": {"inverted": "HSE06, DD-r²SCAN, HISS and r²SCAN"}, "the_hole's_capture_is": {"not inverted": "HSE06, DD-r²SCAN, HISS and r²SCAN"}, "range_of_λ_among_the_hybrids_as_percent_of_its_mean": 12}, "atoms_in_HSE06": {"orbital_that_takes_the_carrier": "By Löwdin's projections at x = 0.4 and one k-point, which can make like atoms differ, it has 41% on N1 (mostly p) and 33% on N2 (mostly p), and 2% on the half of the atoms that is furthest from the defect.", "bonds_and_near_distances_that_change_most_Å_from_+2_to_+1": ["Ga2–N2 2.562 → 1.978", "N1–Sc1 2.361 → 2.122", "N6–Sc1 2.396 → 2.632", "N2–Sc1 2.365 → 2.601", "Ga1–N1 2.039 → 1.930", "N2–N1 1.165 → 1.250"], "columns": "atom | place at x = 0, in Å from the defect's middle | move to x = 1, in Å | moments at x = 0 and 1, in μB | Bader charges likewise", "nearest_atoms": ["N1 | 0.15 -0.25 1.14 | 0.23 0.21 -0.05 | 0.34 0.76 | -0.40 -0.64", "Sc1 | -0.15 0.25 -1.14 | 0.05 -0.01 0.19 | 0.04 0.10 | 1.93 1.94", "N2 | -0.45 0.75 1.15 | -0.17 -0.21 0.42 | 0.34 0.66 | -0.41 -0.72", "N3 | -1.89 -0.75 -1.20 | 0.03 0.02 0.02 | 0.01 0.01 | -1.73 -1.74", "N4 | -0.13 2.28 -1.18 | -0.01 -0.02 0.01 | 0.02 0.01 | -1.71 -1.74", "N5 | 1.62 -0.75 -1.18 | 0.04 -0.02 -0.05 | 0.02 0.01 | -1.71 -1.72", "Ga1 | 1.77 -0.88 2.21 | 0.00 0.04 -0.04 | 0.05 0.07 | 1.68 1.69", "N6 | -0.13 0.26 -3.54 | 0.01 0.00 -0.05 | 0.00 0.00 | -1.72 -1.72", "Ga2 | -2.10 -0.87 2.23 | 0.10 0.14 -0.04 | 0.01 0.07 | 1.64 1.69"]}, "curves_in_HSE06": {"columns": "x | Q in u½Å | the cell's energy in eV above its own minimum, of Sc_Ga–N_i(+2) | of Sc_Ga–N_i(+1). Brackets mark a point that the curve leaves out, as one charge's electrons are changing their state there or before it, and a dash one that wasn't obtained.", "points": ["-0.79 | -2.70 | 2.576 | (3.207)", "-0.60 | -2.04 | 1.400 | (2.310)", "-0.41 | -1.40 | 0.609 | (1.781)", "-0.32 | -1.09 | 0.347 | (1.633)", "0.00 | 0.00 | 0.000 | (1.460)", "0.20 | 0.68 | 0.067 | 1.337", "0.40 | 1.36 | 0.182 | 1.033", "0.60 | 2.04 | 0.306 | 0.592", "0.80 | 2.72 | 0.510 | 0.179", "1.00 | 3.40 | (0.909) | 0.000", "1.18 | 4.03 | (1.221) | 0.191", "1.32 | 4.50 | – | 0.615", "1.48 | 5.03 | – | 1.410", "1.64 | 5.58 | – | 2.611"]}, "host_crystal": {"primitive_cell_Å": ["3.1839 0.0000 0.0000", "-1.5920 2.7574 0.0000", "0.0000 0.0000 5.1846"], "supercell_matrix": [[3, -1, 1], [-2, -3, 2], [1, -2, -2]], "nearest_image_Å": 12.6, "means_over_directions_in_r²SCAN": {"optical_permittivity": 5.43, "static_permittivity": 9.95, "mean_longitudinal_optical_phonon_meV": 91}, "masses_of_one_band_and_valley_in_HSE06": {"electron": {"density_of_states": 0.2, "harmonic_mean": 0.2}, "hole": {"density_of_states": 1.4, "harmonic_mean": 0.51}}}, "notes_on_the_results": {"notes_with_values_in_HSE06_unless_they_name_another_method": ["In HSE06, DD-r²SCAN, HISS and r²SCAN the level stops moving along the line before it reaches the conduction band. An excited state, which an extended curve may follow, or other motions could still take it there, so this doesn't show that electrons are captured slowly.", "In HSE06 and HISS the carrier changes its orbital on the defect between the minima. The curves keep to one orbital, so barriers beyond that change are less sure.", "In DD-r²SCAN and r²SCAN the curves leave out one or more points at or between the minima, from where the energy or slope breaks from their trend, so barriers beyond that are less sure.", "In r²SCAN the level lies outside the gap, so one of the two charges would give up its carrier to a band."]}, "run_times": ["HSE06 relaxation and search for lower electronic states in our DFT code, 3 runs (157 atoms): 24 to 29 s each on one H100.", "HSE06 in our DFT code: both charges' relaxations, the points of both curves, and the searches for lower electronic states (157 atoms): 306 s on one H100.", "HSE06 relaxation of the perfect supercell, and band edges in the primitive cell, in our DFT code (156 atoms): 19 s on one H200.", "HSE06 electron–phonon couplings with the band edges in our DFT code (157 atoms): 173 s on one H100.", "DD-r²SCAN in our DFT code: both charges' relaxations, the points of both curves, and the searches for lower electronic states (157 atoms): 296 s on one H100.", "DD-r²SCAN relaxation of the perfect supercell, and band edges in the primitive cell, in our DFT code (156 atoms): 17 s on one H200.", "HISS in our DFT code: both charges' relaxations, the points of both curves, and the searches for lower electronic states (157 atoms): 327 s on one H100.", "HISS relaxation of the perfect supercell, and band edges in the primitive cell, in our DFT code (156 atoms): 28 s on one H200.", "r²SCAN in our DFT code: both charges' relaxations, the points of both curves, and the searches for lower electronic states (157 atoms): 1,400 s on 32 vCPUs (AMD EPYC 9755).", "r²SCAN relaxation of the perfect supercell, and band edges in the primitive cell, in our DFT code (156 atoms): 12 s on one H200."]}